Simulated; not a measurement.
{"material": "amorphous Fe₇₆B₁₂Co₁₂", "nominal_atomic_percent": {"B": 12.0, "Co": 12.0, "Fe": 76.0}, "how_its_cells_were_made": "The learned potential PET-OMat-S 1.0 cooled 4 melts of about 100 atoms (starting temperature 2600 to 2900 K) at 72 to 80 K/ps, with its pressure corrected to DFT's, to 45% of their starting temperature, and then to 300 K in a few ps. VASP, in r²SCAN at one k-point, with collinear spin from a ferromagnetic start, then relaxed each glass's atoms and volume at 0 K. So fast a quench leaves more disorder than a real glass has, and the composition may really crystallise or unmix.", "cell": "Number 4 of 4. One cell's values scatter about the glass's.", "atoms_in_the_cell": {"B": 12, "Co": 12, "Fe": 76}, "structure": {"method": "A learned potential's quench, relaxed in r²SCAN by VASP.", "cubic_cell_side_angstrom": 10.356, "positions_angstrom": {"B": [[9.93, 2.72, 1.74], [8.32, 2.97, 0.86], [7.2, 1.04, 8.47], [7.87, 0.03, 2.13], [3.98, 8.76, 9.56], [1.09, 0.26, 0.24], [0.68, 6.19, 4.13], [8.94, 1.14, 8.68], [1.37, 8.36, 7.57], [3.58, 1.32, 2.25], [6.63, 7.07, 0.48], [6.6, 2.68, 0.42]], "Co": [[1.59, 3.83, 0.82], [2.99, 8.9, 4.53], [7.53, 7.43, 9.04], [0.34, 1.01, 5.7], [0.74, 9.51, 4.06], [2.4, 6.83, 8.59], [7.79, 1.05, 0.15], [5.47, 1.63, 9.42], [2.86, 5.48, 1.99], [8.16, 9.47, 8.03], [6.51, 7.19, 4.72], [4.13, 6.61, 5.6]], "Fe": [[5.82, 0.81, 1.56], [0.32, 1.82, 3.46], [5.16, 5.15, 3.75], [1.7, 1.71, 1.56], [9.22, 5.32, 8.77], [4.32, 7.46, 3.2], [9.87, 0.49, 1.75], [7.51, 8.98, 0.71], [0.41, 6.36, 7.35], [2.93, 3.32, 3.06], [9.52, 9.84, 9.96], [0.45, 8.5, 1.11], [0.98, 6.28, 0.17], [8.06, 5.45, 4.56], [2.56, 5.38, 4.38], [8.94, 0.12, 4.22], [2.2, 1.89, 9.51], [10.29, 5.02, 5.52], [8.24, 4.1, 6.7], [8.47, 4.18, 2.65], [0.58, 0.35, 8.21], [2.54, 1.14, 4.23], [3.02, 7.53, 0.73], [2.27, 9.74, 2.17], [7.79, 1.93, 2.7], [3.24, 5.06, 9.94], [8.92, 8.57, 2.63], [7.9, 3.04, 8.99], [6.13, 5.24, 6.03], [10.16, 2.75, 7.49], [3.84, 3.11, 8.18], [10.0, 9.07, 6.46], [0.59, 4.31, 2.99], [3.67, 0.15, 0.39], [6.08, 2.77, 7.19], [9.56, 7.53, 4.7], [8.35, 1.27, 6.61], [6.82, 5.35, 8.26], [6.72, 3.26, 4.75], [7.08, 6.71, 2.47], [8.89, 6.96, 0.51], [7.64, 9.06, 5.68], [9.15, 2.88, 4.86], [8.36, 6.79, 6.78], [9.74, 4.45, 0.52], [5.14, 9.04, 5.33], [6.62, 9.11, 3.23], [10.16, 2.07, 10.09], [4.05, 3.62, 5.52], [6.05, 0.07, 7.08], [6.62, 0.79, 4.7], [1.67, 7.4, 2.91], [5.45, 4.1, 9.65], [1.2, 4.19, 8.83], [4.11, 2.86, 0.87], [2.24, 4.79, 6.76], [7.35, 5.03, 0.34], [4.48, 10.11, 3.24], [2.21, 1.99, 6.94], [5.15, 8.54, 1.14], [6.13, 3.76, 2.07], [10.05, 7.9, 8.85], [9.77, 6.32, 2.54], [2.13, 9.93, 6.39], [4.94, 2.23, 3.57], [5.88, 9.6, 9.37], [6.06, 7.67, 7.17], [3.79, 0.39, 8.19], [1.92, 9.11, 9.47], [5.07, 6.96, 9.43], [3.73, 8.35, 7.38], [1.67, 7.37, 5.65], [5.02, 5.83, 1.25], [4.4, 5.48, 7.66], [4.34, 1.13, 5.79], [1.4, 3.19, 5.1]]}}, "density": {"method": "The volume that VASP's r²SCAN gave after the learned potential's quench.", "known_error": "Against 31 measured amorphous metals it was 3% high on average, and its root-mean-square error in a change was 9%.", "g_per_cm3": 7.6}}